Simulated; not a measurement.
{"formula": "CsRbZn2As2", "space_group": "P-3m1", "property": "orbital make-up of the electronic states", "method": {"name": "r²SCAN+rVV10, with Löwdin's projections of the states", "program": "our DFT code", "known_error": "In our tests on 61 crystals, our DFT code and VASP agreed within 0.05 eV on a centre and 1 point on a share nine times in ten, but another choice of orbitals often changes a share by 10 to 60% of itself, and typically moves a centre by 0.1 eV, or by 0.3 for an early metal's d and 0.7 for a metal's p."}, "notes": ["Our DFT code projects the states on free atoms' orbitals, made orthogonal by Löwdin's method, and our own script averages over energy, so counts and shares are approximate.", "A shell's centre is the mean energy of the middle 80% of its filled states, over all its element's atoms, and its marks are the means around their 10% and 90% points. Its count includes its share of the bonds, so a formally empty shell has one too.", "In our tests against measurement (in arXiv:1505.05245 and arXiv:2007.11150), r²SCAN put the d states of Zn and Cd 1.6 to 3.2 eV too high.", "Energies are from the valence-band top, and states are counted down to −17 eV. A shell may have gaps between its marks, so its centre is a mean and needn't be a level. Weight in a distant band can pull a mark far out, and the centre too.", "The shares of the highest filled and the lowest empty state are means over any states that are degenerate with them. Those within 0.3 eV can differ, since a flatter band nearby can outweigh that state.", "The empty d shell of Cs isn't projected on, so the other atoms' shares take in part of that weight.", "These states are calculated without spin–orbit coupling, which would split Cs 5p and Rb 4p."], "caution": "Some of these results are doubtful; see the notes after them.", "values": {"filled_shells": {"Cs 5p": {"electrons_per_atom": 6.0, "centre_eV": -9.64, "lower_mark_eV": -10.4, "upper_mark_eV": -9.4}, "Rb 4p": {"electrons_per_atom": 6.0, "centre_eV": -11.93, "lower_mark_eV": -12.2, "upper_mark_eV": -11.5}, "Zn 3d": {"electrons_per_atom": 10.0, "centre_eV": -7.09, "lower_mark_eV": -7.2, "upper_mark_eV": -6.8}, "As 4s": {"electrons_per_atom": 1.8, "centre_eV": -10.36, "lower_mark_eV": -11.3, "upper_mark_eV": -6.4}, "As 4p": {"electrons_per_atom": 4.7, "centre_eV": -1.99, "lower_mark_eV": -5.0, "upper_mark_eV": -0.8}}, "shares_within_0.3_eV_of_the_valence_band_top_percent": {"As 4p": 87, "Zn 3d": 5, "the rest": 8}, "shares_within_0.3_eV_of_the_conduction_band_bottom_percent": {"As 4p": 4, "As 4s": 3, "the rest": 93}, "shares_of_the_highest_filled_state_percent": {"As 4p": 88, "Zn 3d": 5, "the rest": 7}, "shares_of_the_lowest_empty_state_percent": {"As 4s": 36, "Zn 3d": 1, "the rest": 63}}, "structure": {"cell": {"a": 4.22, "c": 11.251}, "sites": [["Cs", "1a", 0, 0, 0], ["Rb", "1b", 0, 0, 0.5], ["Zn", "2d", "1/3", "2/3", 0.26], ["As", "2d", "1/3", "2/3", 0.7407]], "relaxed_in": "r²SCAN+rVV10", "starting_structure": "a calculated one from the Alexandria database"}, "ground_state": {"method": "r²SCAN+rVV10", "program": "our DFT code", "energy_above_hull_meV_per_atom": 2, "magnetic_order": "none"}, "notes_on_the_results": {"notes": ["The highest energy at which Cs 5p holds most of the states is −9.29 eV, and the next band begins 2.00 eV above that. The highest energy at which Rb 4p holds most of the states is −11.74 eV, and the next band begins 0.20 eV above that.", "The rest of the states lies in shells that aren't named, such as most elements' outer s, or in no orbital, as between the atoms. At the conduction-band bottom it is so large that the named shells are a poor description. Most metals' empty p shells aren't projected on, so their neighbours' counts and shares take in part of that weight.", "The remaining notes are on the crystal's structure and ground state.", "At its size, the gap in r²SCAN+rVV10 is typically 20 to 40% too narrow, by our tests, and can be under half the real one."]}, "run_times": {"this_property": ["Our DFT code, r²SCAN+rVV10 single point with density of states (6 atoms, 192 k-points, 1,125-point k-mesh for the density of states): 12 s on 16 vCPUs (Intel Xeon)."]}}